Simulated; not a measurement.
{"fragment": "Ru(CO)2", "formula": "RuC2O2", "face": "RuAl(100)", "about": "Part of a network of reactions for the thermal atomic layer deposition of RuAl on itself. The slab was cut from the crystal at rev-vdW-DF2's lattice (a = 2.993 Å), and is 8.8 Å thick, with its lowest 57% of atoms held and Al outermost. In rev-vdW-DF2 it had the lowest surface energy of 8 endings of 5 low-index faces that aren't polar, each in its smallest cell, at chemical potentials midway between those of the film's equilibria with its two neighbouring solids. In rev-vdW-DF2's tests of this slab with Cl, CO and an adatom, a finer k-mesh than the energies' moved an energy of adsorption by up to 0.02 eV (0.9%), a wider cell (where the site was the same) by 0.02 eV (0.9%), and more held layers by 0.02 eV (1.2%), where the percentages are of those energies' mean size.", "method": "Plane-wave PAW DFT. rev-vdW-DF2 made the structures and vibrations, from starts that learned potentials proposed, and r²SCAN+rVV10, optB88-vdW and RPBE are single points on those structures. optB88-vdW is close kin to rev-vdW-DF2, so their agreement shows little, and RPBE has no dispersion, so it binds large fragments too weakly. A star marks what is adsorbed. Each fragment is alone in its cell on a clean face, where a film that grows is crowded and rough. Energies are electronic, with no zero-point energy unless they say so. The slab is Al48Ru36, with its lowest 48 atoms held, in a cell of 1.07 nm² by 25 Å, with a dipole correction. Its k-mesh is 2×2 shifted for structures and 3×3 for energies, which are extrapolated from a Gaussian smearing of 0.2 eV. Each energy had a search for lower electronic states. rev-vdW-DF2's also tested for a magnet, and the other methods have spin only where it found one. Free molecules and solids were relaxed in rev-vdW-DF2 too, in cells and meshes of their own, and each method has one cutoff for them and the slab. Atoms count as bonded within 1.22 times the sum of their covalent radii plus 0.1 Å, and hollows of different stacking aren't told apart. Wavenumbers are with the slab held still, so by the reduced mass the stretch of a bond to one of its atoms is too low, by up to about half where that atom is much the lighter.", "search": "The learned potential PET-MAD relaxed 112 starts, which were made by docking it at random sites. It then tried 96 changes to the lowest. Another learned potential relaxed 144 more starts. DFT relaxed 3 of the proposed structures.", "known_errors": ["Against 9 binding energies of H, O and small molecules on Ru, Rh and Ir, derived from measurements, the mean absolute error was 0.33 eV (29% of the mean size) in rev-vdW-DF2, 0.49 (43%) in r²SCAN+rVV10, 0.33 (29%) in optB88-vdW and 0.29 (25%) in RPBE. In rev-vdW-DF2, all of them were too strong. RPBE's error is mostly that of NH₃ and two alkanes, which it binds too weakly or not at all. In rev-vdW-DF2, 7 differences between them of over 0.2 eV (0.61 on average) were 25% off, and 100% had the right sign. So rev-vdW-DF2 missed our pass mark (0.2 eV and 25%, with differences under 50% off and 85% right in sign). Trends between faces are barely tested. No measured case had a halogen, a precursor or a large ligand, or was on Mo or a compound.", "In all 26 whole reactions that were checked against tabulated enthalpies (of metal halides, carbonyls and RuO₄), all four methods put the way from the gaseous precursor to the film too far uphill, by a mean 1.6 to 1.9 eV a molecule (47% to 57% of the mean size). Their spread doesn't show this error, and how it's shared among the steps is unknown.", "A random 75 early fragments were searched again, about three times as hard and from another seed. In rev-vdW-DF2 that found a state over 0.1 eV lower (3% of a mean formation energy) in 6 of them, by at most 0.8 eV. The larger ones among them had had about 50 to 65 starts on PET-MAD, where later ones have 112."], "formation_energy_eV": {"reaction": "Ru(solid) + 2 CH4(g) + 2 H2O(g) → Ru(CO)2* + 6 H2(g)", "rev-vdW-DF2": 2.45, "r²SCAN+rVV10": 3.11, "optB88-vdW": 2.16, "RPBE": 2.64, "range": "0.95 eV, 37% of their mean size (0.95 eV without RPBE)", "signs": "agree"}, "in_rev-vdW-DF2": {"bonded": "Ru to 4 Al and 1 Ru", "bonds_to_the_slab_Å": {"Ru1–Al(s)": [2.53, 2.54, 2.55, 2.55], "Ru1–Ru(s)": [2.98]}, "own_bonds_Å": {"Ru1–C2": 1.9, "C2–O3": 1.17, "Ru1–C4": 1.9, "C4–O5": 1.17}, "bader_charge_e": -1.95, "bader_charges_e": {"Ru1": -1.1, "C2": 0.71, "O3": -1.14, "C4": 0.71, "O5": -1.14}, "work_function_eV": {"clean": 3.36, "with_it": 4.82}, "d_band_centre_of_the_bonded_atoms_when_clean_eV": -1.24, "largest_move_of_a_slab_atom_Å": 0.13, "wavenumbers_cm-1": "29 33 54 73 125 132 156 360 384 435 483 484 507 1874 1904", "poses_and_their_eV_above_it_on_the_structures_mesh": [["Ru to 4 Al and 1 Ru", 0.0], ["Ru to 2 Al; O to 1 Al (×2)", 1.01]], "structure_Å": "Ru1 0.00 0.00 1.60; C2 0.25 -1.51 2.72; O3 0.38 -2.39 3.48; C4 -0.28 1.50 2.73; O5 -0.43 2.38 3.48; Ru(s) 0.00 0.00 -1.38; Al(s) -2.01 -0.40 0.12; Al(s) 0.41 -2.04 0.12; Al(s) -0.40 2.04 0.12; Al(s) 2.02 0.40 0.12"}, "run_times": ["a search for a fragment's poses with the learned potential PET-MAD (89 atoms): 590 s on 16 vCPUs (AMD EPYC).", "relaxations with a learned potential, and not DFT (89 atoms): 40 s on one shared H100.", "rev-vdW-DF2 relaxation of a slab, 4 runs (84 to 89 atoms): 28 to 179 s each on 16 vCPUs (AMD EPYC).", "rev-vdW-DF2 single point on a slab, with a search for lower electronic states, 3 runs (84 to 89 atoms): 19 to 365 s each on 16 vCPUs (AMD EPYC).", "r²SCAN+rVV10 single point on a slab, with a search for lower electronic states, 2 runs (84 to 89 atoms): 89 to 197 s each on 16 vCPUs (AMD EPYC).", "optB88-vdW single point on a slab, with a search for lower electronic states, 2 runs (84 to 89 atoms): 42 to 64 s each on 16 vCPUs (AMD EPYC).", "RPBE single point on a slab, with a search for lower electronic states, 2 runs (84 to 89 atoms): 21 to 49 s each on 16 vCPUs (AMD EPYC).", "rev-vdW-DF2 force constants of an adsorbate by finite differences in the DFT code (89 atoms): 483 s on 16 vCPUs (AMD EPYC)."]}